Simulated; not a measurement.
{"formula": "Ca2Pt2Si", "space_group": "Fdd2", "property": "orbital make-up of the electronic states", "method": {"name": "r²SCAN, with Löwdin's projections of the states", "program": "our DFT code", "known_error": "In our tests on 61 crystals, our DFT code and VASP agreed within 0.05 eV on a centre and 1 point on a share nine times in ten, but another choice of orbitals often changes a share by 10 to 60% of itself, and typically moves a centre by 0.1 eV, or by 0.3 for an early metal's d and 0.7 for a metal's p."}, "notes": ["Our DFT code projects the states on free atoms' orbitals, made orthogonal by Löwdin's method, and our own script averages over energy, so counts and shares are approximate.", "A shell's centre is the mean energy of the middle 80% of its filled states, over all its element's atoms, and its marks are the means around their 10% and 90% points. Its count includes its share of the bonds, so a formally empty shell has one too.", "Energies are from the Fermi level, and states are counted down to −12 eV, or −17 for Si 3p. A shell may have gaps between its marks, so its centre is a mean and needn't be a level. Weight in a distant band can pull a mark far out, and the centre too.", "Densities of states are of both spins, and are converged to about 5%, except beside narrow peaks and in dips. Those at the Fermi level are averaged over about 0.1 eV, so beside a steep edge they take in its tail.", "The rest of the states lies in shells that aren't named, such as most elements' outer s, or in no orbital, as between the atoms. Most metals' empty p shells aren't projected on, so their neighbours' counts and shares take in part of that weight.", "The empty d shell of Ca is projected on for the shares, and not for the counts.", "The d shell of Ca is wide enough to take in part of the neighbours' states, so its weight at the Fermi level can be too high.", "These states are calculated without spin–orbit coupling, which would split Pt 5d."], "caution": "The crystal's structure or ground state is in some doubt; see the notes after the results.", "structure": {"cell": {"a": 9.749, "b": 15.252, "c": 5.632}, "sites": [["Ca", "16b", 0.0826, 0.2036, 0], ["Pt", "16b", 0.0928, 0.1283, 0.4974], ["Si", "8a", 0, 0, 0.2968]], "relaxed_in": "r²SCAN", "starting_structure": "a calculated one, made by putting other elements into a structure from the Materials Project or the Crystallography Open Database and relaxing it with the learned potential PET-OMat"}, "values": {"filled_shells": {"Pt 5d": {"electrons_per_atom": 9.2, "centre_eV": -3.84, "lower_mark_eV": -5.4, "upper_mark_eV": -2.3}, "Si 3p": {"electrons_per_atom": 3.4, "centre_eV": -3.63, "lower_mark_eV": -6.3, "upper_mark_eV": -0.8}}, "states_at_the_fermi_level_per_eV_per_atom": 0.35, "mean_states_per_eV_per_atom_in_ranges_from_the_fermi_level": {"−1.5 to 0 eV": 0.35, "−0.3 to 0 eV": 0.23, "0 to 0.3 eV": 0.57, "0 to 1.5 eV": 0.54}, "shares_at_the_fermi_level_percent": {"Ca 3d": 29, "Si 3p": 20, "Pt 5d": 15, "the rest": 36}, "states_at_the_fermi_level_per_eV_per_atom_of_its_element": {"Ca 3d": 0.25, "Pt 5d": 0.13, "Si 3p": 0.35}}, "ground_state": {"method": "r²SCAN", "program": "our DFT code", "energy_above_hull_meV_per_atom": 0, "magnetic_order": "none"}, "notes_on_the_results": {"notes": ["Within 1.5 eV of the Fermi level the density of states, per eV and atom and averaged over about 0.1 eV, is highest (0.73) at +1.10 eV. Within 1.5 eV of the Fermi level it is lowest (0.22) at −0.20 eV.", "The remaining notes are on the crystal's structure and ground state.", "Learned potentials relaxed some other structures of this formula and put them higher, and DFT didn't calculate them, so one may still be lower."]}, "run_times": {"this_property": ["Our DFT code, r²SCAN single point with density of states, 2 runs (10 atoms, 8×8×8 k-mesh, 14×14×14 k-mesh for the density of states): 70 to 75 s each on 16 vCPUs (AMD EPYC).", "Of these, the runs added for the analysis of the shells (methods run: r²SCAN) used 19 vCPU-minutes.", "Of these, the runs added for the analysis of the Fermi level (methods run: r²SCAN) used 20 vCPU-minutes.", "A calculation may also rest on runs that weren't added for it."]}}